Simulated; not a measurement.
{"formula": "Rb2K2OI2", "space_group": "I4/mmm", "property": "point defect", "of": {"defect": "I vacancy"}, "method": {"name": "r²SCAN+rVV10 supercell at one k-point, searched from several starting structures in PBEsol, corrected for its size, and set against HSE06's band edges", "program": "VASP 6.6.1, with our DFT code for the band edges and the permittivity, and pydefect 0.10.1 for the correction", "known_error": "Seven anion vacancies' levels were 0.6 eV from measured ones on average; formation energies were 0.5 eV off for Schottky and Frenkel pairs, nearly all in halides, and a like calculation of neutral oxygen vacancies was 0.8 eV off."}, "notes": ["Charges from +1 to −1 were calculated, in a supercell of 56 atoms whose images lie 10.6 Å apart. There, at one mean-value k-point, away from Γ, VASP relaxed six defect structures with PBEsol, and then, with r²SCAN+rVV10, the best at each charge that the defect held. A relaxation stops, often at its first step in the second functional, once it is predicted to gain under 4 meV more in the first or 8 meV in the second, and that gain is counted. One that runs out of steps may have up to 50 meV left. The size correction (after Kumagai and Oba) uses a static permittivity of 5.6 to 6.0 by axis.", "The remaining notes are on the crystal's structure and ground state.", "The gap in r²SCAN+rVV10 is typically 20 to 30% too narrow, by our tests."], "structure": {"cell": {"a": 5.289, "c": 17.948}, "sites": [["Rb", "4e", 0, 0, 0.1495], ["K", "4c", 0, 0.5, 0], ["O", "2a", 0, 0, 0], ["I", "4e", 0, 0, 0.3583]], "relaxed_in": "r²SCAN+rVV10", "starting_structure": "a calculated one, made by putting other elements into a structure from the Materials Project or the Crystallography Open Database and relaxing it with the learned potential PET-OMat"}, "values": {"host_band_gap_eV": 2.44, "stable_charges": [1, 0, -1], "transition_levels": [{"charges": "+1/0", "above_valence_band_eV": 1.09, "below_conduction_band_eV": 1.35}, {"charges": "0/-1", "above_valence_band_eV": 2.35, "below_conduction_band_eV": 0.09}], "formation_energy_with_fermi_level_at_valence_band_top_eV": {"+1": -0.72, "0": 0.37, "-1": 2.72}, "formation_energy_with_fermi_level_in_mid_gap_eV": 0.37, "growth_for_these_energies": {"favours_the_defect": "most", "chemical_potentials_from_elements_at_0_K_eV": {"I": -3.53}, "in_equilibrium_with": ["elemental Rb", "solid K₂O from the Materials Project"]}, "opposite_growth": {"chemical_potentials_from_elements_at_0_K_eV": {"I": -2.23}, "in_equilibrium_with": ["solid RbI from the Materials Project", "solid K₅IO₆ (structure by analogy)", "solid K₄OI₂ from the Materials Project"], "adds_to_formation_energy_eV": 1.29}, "unpaired_electrons": {"+1": 0, "0": 1, "-1": 0}, "capture_of_a_carrier": {"charge_before": 1, "captures": "electron", "zero_phonon_line_eV": 1.35, "relaxation_energy_eV": 0.5, "mean_phonon_energy_meV": 23, "huang_rhys_factor": 21.4, "classical_barrier_to_nonradiative_capture_eV": 0.36, "emission_peak_if_radiative_eV": 0.85, "emission_width_at_300_K_eV": 0.39}}, "ground_state": {"method": "r²SCAN+rVV10", "program": "our DFT code", "energy_above_hull_meV_per_atom": 0, "magnetic_order": "none"}, "notes_on_the_results": {"notes": ["Aligned by the mean electrostatic potential, HSE06's valence-band top lies 0.67 eV below r²SCAN+rVV10's, and its conduction-band bottom 0.19 eV above r²SCAN+rVV10's, whose gap is 1.58 eV with the supercell's settings. These values leave out spin–orbit coupling, which hardly changes the ground state's gap. Unless it is said below, a deep level stays put while those edges move, so its depth changes by that edge's shift.", "At a charge of +1, its 4 nearest K (at first 3.67 Å away) move about 0.15 Å outwards, and its 5 nearest Rb (at first 3.74 Å away) move about 0.1 Å outwards. At a charge of 0, with one unpaired electron, its 4 nearest K (at first 3.67 Å away) move by under 0.05 Å on average, and its 5 nearest Rb (at first 3.74 Å away) move about 0.05 Å inwards. At a charge of −1, its 4 nearest K (at first 3.67 Å away) move about 0.05 Å inwards, and its 5 nearest Rb (at first 3.74 Å away) move about 0.1 Å inwards.", "At a charge of +1 the defect can capture an electron from the conduction-band bottom, which frees 1.35 eV. The atoms then move, by 3.9 amu^½ Å in mass-weighted distance, and give 0.50 eV to phonons, so the emission peaks at 0.85 eV. Of that relaxation, 0.25 eV is the correction for the cell's size, mostly for the ions' polarisation beyond it. The motion and its forces are only those within the cell. By the forces that set off that motion, the phonons' mean energy is 23 meV, and so the Huang–Rhys factor is 21. That makes the band 0.25 eV wide at half its height in the cold, and 0.39 eV at 300 K. The two states' parabolas cross 0.36 eV up, which is the classical barrier to capture without light. Any error in HSE06's gap passes into these energies. Stiff modes rule the phonons' mean energy, so the Huang–Rhys factor is a lower bound. In our tests in GaN, this method's emission peaks were 0.15 to 0.9 eV too low.", "I₂ and O₂ are taken as no richer than at 1000 K and 1 bar, and all else is at 0 K. With the Fermi level less than 0.72 eV above the valence-band top its energy is below zero, so it would form until it had pushed the Fermi level back.", "The level (0/−1) lies inside r²SCAN's own conduction band, and would leave the gap if it moved with that edge to HSE06's. The level (0/−1) lies so near the conduction-band bottom that the charge −1 may not be stable. HSE06 often makes so wide a gap too narrow, by a few tenths of an eV or, in the widest, by over 2 eV, so levels may lie further from one edge or both than is given, and one just inside the true gap may be missed. The edges' error also passes into the formation energies of charged states, and of those with a shallow or localised carrier."]}, "run_times": {"this_property": ["Our DFT code, r²SCAN single point, 2 runs (7 atoms): 6 s (147 k-points) and 7 s (36 k-points) on 4 vCPUs.", "Our DFT code, r²SCAN single point with band energies, 3 runs (7 atoms): from 5 s (36 k-points, bands at 4 k-points) to 11 s (72 k-points, bands at 4 k-points) on 4 vCPUs, summing to 27 s.", "Our DFT code, HSE06 single point (7 atoms, 75 k-points): 34 s on 16 vCPUs (Intel Xeon).", "Our DFT code, r²SCAN DFPT Γ-point phonons, permittivity and Born charges with their ground state (7 atoms, 75 k-points, further k-points of its own for the field's response): 29 s on 16 vCPUs (Intel Xeon).", "pydefect, finite-size charge corrections, 6 runs: 2 to 4 s each on 4 vCPUs, summing to 17 s.", "Its runs, timed or not, include those on the perfect crystal, and any on an element, but not those behind its hull of competing phases."]}}